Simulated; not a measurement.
{"material": "amorphous Si₈₀Na₁₅Zn₅ oxide", "family": "silicate glasses and oxynitrides", "design": {"base": "Si", "second": "Na", "second_percent": 15, "third": "Zn", "third_percent": 5, "fourth": null, "fourth_percent": 0, "nitrogen": 0}, "nominal_atomic_percent": {"Na": 5.5, "O": 63.3, "Si": 29.36, "Zn": 1.83}, "method": "One cell of this glass, which learned potentials quenched from the melt and DFT then relaxed. One cell's values scatter about the glass's. Springs kept the hot anions from pairing. So fast a quench leaves more disorder than a real glass has, and the composition may really crystallise or unmix. VASP then calculated the cells in r²SCAN+rVV10 at one k-point, without spin. A cell counts as relaxed if no force is over 0.15 eV/Å. A learned potential proposes how the ions follow a strain or a field, and directions in which it slides are pinned. That can leave one cell's modulus a fifth too high. The moduli are Voigt's averages, an upper bound. Neighbours are counted within 1.32 times the cation's usual distance to its three nearest anions, and their means are over the cations. The mean bond length averages each kind of bond's median. The formation energy is from the elements' crystals and molecules, whose runs had their own cutoff and k-meshes, with no correction. The electrons' responses are plain r²SCAN's. The spectrum is of independent electrons on a finer mesh, with the empty bands raised by HSE06's shift. Tauc's line is fitted where α is 30,000 to 200,000 per cm, and no gap is given where it ends well below the cells' lowest transitions. The index is at 633 nm, from ε∞ in a finite field, with that spectrum's dispersion.", "check_against_measurements": {"summary": "Against measurements on dense films and bulk glasses of oxides and oxynitrides, this method's mean error, and its root-mean-square error in a change, were: density 1% low and 5% (45 cases); Young's modulus 18% low and 21% (29 cases); index 1% high and 3% (34 cases); dielectric constant κ 3% low and 37% (76 cases); Tauc gap 13% low and 23% (31 cases, and 1 with no value). Over amorphous materials of all sorts, they were 1% high and 2% for 50 bond lengths, and 1% high and 13% for 53 coordination numbers. No formation energy or thermal conductivity was compared.", "properties": {"density": {"bar": "met", "least_change_taken_as_resolved": "12%"}, "Young's modulus": {"bar": "missed, with an error in a change of 21% (23% among films), against a bar of 11% and 64% for predicting no change", "least_change_taken_as_resolved": "26%"}, "refractive index": {"bar": "missed, with an error in a change of 4.1% among films, against a bar of 3.5% and 19% for predicting no change", "least_change_taken_as_resolved": "7%"}, "dielectric constant κ": {"bar": "missed, with an error in a change of 37% (45% among films), against a bar of 15% and 90% for predicting no change", "least_change_taken_as_resolved": "45%"}, "Tauc gap": {"bar": "missed, with an error in a change of 23%, against a bar of 9% and 39% for predicting no change", "least_change_taken_as_resolved": "26%"}, "mean bond length": {"bar": "missed, with an error in a change of 2.7% among films, against a bar of 2% and 22% for predicting no change", "least_change_taken_as_resolved": "4%"}, "mean coordination number": {"bar": "missed, with an error in a change of 13% (15% among films), against a bar of 10% and 69% for predicting no change", "least_change_taken_as_resolved": "17%"}}}, "atoms_in_the_cell": {"Na": 4, "O": 62, "Si": 29, "Zn": 2}, "density_g_per_cm3": 2.429, "youngs_modulus_gpa": 66.191, "mean_coordination": 4.143, "mean_bond_length_angstrom": 1.753, "formation_energy_ev_per_atom": -2.877, "static_dielectric_constant": 5.208, "refractive_index": 1.493, "tauc_gap_ev": 6.385, "bulk_modulus_gpa": 47.634, "shear_modulus_gpa": 26.092, "electronic_dielectric_constant": 2.204, "hse06_gap_between_levels_at_gamma_ev": 5.345, "failures": [], "structure_from_the_learned_potential": {"cubic_cell_side_angstrom": 11.165, "positions_angstrom": {"Na": [[7.849, 4.813, 10.043], [0.622, 10.253, 10.282], [5.459, 0.41, 7.398], [11.16, 3.059, 5.536]], "O": [[9.559, 0.722, 1.412], [8.909, 6.956, 8.707], [5.194, 0.303, 3.16], [3.521, 1.924, 4.654], [2.489, 6.195, 3.623], [3.854, 4.381, 5.062], [9.323, 9.692, 9.56], [10.762, 1.071, 10.342], [3.338, 10.209, 1.707], [1.639, 9.391, 7.943], [5.869, 1.997, 1.312], [6.16, 3.37, 8.544], [4.907, 8.942, 3.461], [5.516, 2.529, 6.329], [3.615, 2.604, 8.232], [9.536, 7.756, 1.841], [1.073, 7.465, 6.124], [7.705, 6.891, 6.278], [3.177, 2.319, 1.486], [1.79, 7.356, 1.292], [0.342, 9.915, 5.623], [0.996, 2.563, 7.499], [10.781, 5.398, 0.112], [5.725, 2.863, 3.736], [7.665, 1.125, 3.141], [10.156, 5.815, 6.568], [4.259, 0.569, 10.964], [11.021, 7.875, 10.103], [4.402, 6.821, 2.032], [4.304, 9.963, 8.155], [2.747, 9.645, 10.303], [3.295, 7.562, 8.803], [5.17, 6.779, 7.057], [5.814, 7.253, 9.571], [8.017, 4.717, 7.754], [9.391, 3.059, 0.136], [7.981, 9.878, 2.127], [10.384, 8.617, 7.538], [2.685, 0.657, 6.661], [4.57, 3.184, 10.593], [5.15, 9.214, 0.138], [3.025, 10.547, 4.313], [9.944, 0.922, 5.977], [5.626, 6.712, 4.483], [1.183, 5.672, 8.098], [1.874, 3.65, 3.461], [1.615, 1.009, 9.123], [1.256, 4.934, 5.579], [4.286, 5.153, 8.926], [7.987, 2.503, 6.546], [0.644, 3.189, 1.287], [9.894, 10.863, 3.724], [0.973, 1.012, 4.618], [6.931, 7.503, 2.441], [0.409, 3.441, 9.844], [8.085, 0.184, 7.791], [7.588, 8.196, 0.068], [2.731, 4.901, 1.326], [6.373, 4.704, 5.901], [8.126, 0.761, 10.367], [6.763, 9.808, 9.362], [9.883, 2.051, 8.308]], "Si": [[6.295, 8.597, 10.347], [10.888, 3.795, 0.101], [2.127, 3.499, 1.862], [8.716, 6.095, 7.286], [3.086, 9.197, 8.711], [8.969, 1.414, 7.17], [10.849, 0.046, 4.964], [0.635, 8.858, 6.803], [6.824, 3.574, 7.011], [2.543, 0.731, 5.048], [2.333, 1.709, 7.838], [4.108, 10.279, 3.136], [0.227, 2.024, 9.024], [8.752, 0.03, 2.621], [6.132, 1.573, 2.857], [6.21, 6.313, 5.912], [2.819, 6.398, 2.022], [4.629, 6.7, 8.574], [3.865, 10.197, 0.167], [5.459, 7.481, 3.08], [8.086, 10.701, 9.292], [0.629, 5.991, 6.663], [4.451, 2.007, 0.511], [4.623, 3.582, 9.035], [2.42, 4.826, 4.457], [8.082, 8.311, 1.635], [9.412, 1.407, 11.138], [9.88, 8.247, 9.031], [4.715, 2.985, 5.009]], "Zn": [[11.103, 7.269, 1.028], [0.59, 6.074, 9.742]]}}, "structure_relaxed_by_dft": {"cubic_cell_side_angstrom": 11.153, "positions_angstrom": {"Na": [[7.792, 4.3, 9.993], [0.608, 10.252, 10.236], [5.455, 0.333, 7.287], [11.109, 3.077, 5.518]], "O": [[9.563, 0.731, 1.418], [8.892, 6.966, 8.713], [5.204, 0.307, 3.172], [3.514, 1.934, 4.633], [2.478, 6.189, 3.598], [3.834, 4.386, 5.069], [9.303, 9.702, 9.568], [10.752, 1.075, 10.317], [3.331, 10.222, 1.712], [1.627, 9.389, 7.941], [5.886, 1.988, 1.302], [6.149, 3.312, 8.53], [4.897, 8.929, 3.454], [5.507, 2.507, 6.308], [3.589, 2.63, 8.207], [9.544, 7.789, 1.826], [1.056, 7.451, 6.141], [7.684, 6.875, 6.299], [3.204, 2.303, 1.505], [1.822, 7.348, 1.251], [0.357, 9.911, 5.62], [0.978, 2.555, 7.464], [10.837, 5.406, 0.148], [5.715, 2.885, 3.72], [7.669, 1.149, 3.152], [10.137, 5.79, 6.609], [4.263, 0.566, 10.943], [11.023, 7.891, 10.092], [4.422, 6.79, 2.025], [4.3, 9.924, 8.153], [2.73, 9.643, 10.296], [3.26, 7.541, 8.813], [5.13, 6.794, 7.035], [5.794, 7.28, 9.542], [7.984, 4.695, 7.762], [9.397, 3.068, 0.139], [7.959, 9.894, 2.115], [10.356, 8.642, 7.539], [2.691, 0.655, 6.647], [4.569, 3.176, 10.577], [5.132, 9.197, 0.155], [3.023, 10.539, 4.311], [9.94, 0.916, 5.981], [5.629, 6.702, 4.476], [1.198, 5.646, 8.109], [1.864, 3.644, 3.457], [1.615, 1.02, 9.108], [1.239, 4.934, 5.571], [4.312, 5.149, 8.906], [7.981, 2.507, 6.511], [0.67, 3.147, 1.263], [9.879, 10.851, 3.727], [0.969, 1.025, 4.607], [6.943, 7.515, 2.453], [0.407, 3.453, 9.817], [8.068, 0.198, 7.785], [7.575, 8.212, 0.069], [2.74, 4.879, 1.318], [6.334, 4.698, 5.907], [8.114, 0.796, 10.362], [6.735, 9.833, 9.366], [9.854, 2.073, 8.302]], "Si": [[6.28, 8.604, 10.338], [10.904, 3.804, 0.102], [2.14, 3.478, 1.863], [8.692, 6.081, 7.319], [3.066, 9.178, 8.713], [8.955, 1.423, 7.156], [10.843, 0.049, 4.958], [0.623, 8.852, 6.803], [6.803, 3.555, 6.993], [2.54, 0.741, 5.034], [2.326, 1.712, 7.815], [4.11, 10.276, 3.136], [0.225, 2.035, 8.999], [8.743, 0.044, 2.622], [6.133, 1.584, 2.857], [6.19, 6.312, 5.915], [2.836, 6.383, 1.999], [4.613, 6.707, 8.561], [3.853, 10.188, 0.172], [5.465, 7.471, 3.073], [8.065, 10.713, 9.292], [0.624, 5.971, 6.68], [4.461, 1.998, 0.509], [4.613, 3.574, 9.02], [2.401, 4.828, 4.449], [8.078, 8.324, 1.629], [9.418, 1.413, 11.133], [9.86, 8.252, 9.035], [4.703, 2.995, 4.996]], "Zn": [[11.111, 7.276, 1.038], [0.648, 6.107, 9.76]]}}, "run_times": ["melt and quench on the learned potential PET-MAD-S 1.6 (with VASP's single points, to correct its pressure), 6 runs (97 to 103 atoms): 7,587 to 8,446 s each on 4 vCPUs (AMD EPYC).", "r²SCAN+rVV10 relaxation in VASP, 6 runs (97 to 103 atoms): 461 to 1,259 s each on 16 vCPUs (AMD EPYC, Intel Xeon).", "r²SCAN response to a field in VASP, 4 runs (97 to 103 atoms): 1,362 to 1,969 s each on 16 vCPUs (AMD EPYC, Intel Xeon).", "r²SCAN+rVV10 force constants in VASP, 4 runs (97 to 103 atoms): 1,179 to 1,460 s each on 16 vCPUs (AMD EPYC, Intel Xeon).", "r²SCAN+rVV10 elastic constants in VASP, 6 runs (97 to 103 atoms): 1,541 to 2,116 s each on 16 vCPUs (AMD EPYC, Intel Xeon).", "HSE06 levels in VASP, 4 runs (97 to 103 atoms): 175 to 893 s each on 16 vCPUs (AMD EPYC, Intel Xeon).", "r²SCAN optical spectrum in VASP, 4 runs (97 to 103 atoms): 430 to 889 s each on 16 vCPUs (AMD EPYC, Intel Xeon).", "r²SCAN response to a field in VASP (again, by damped steps, as the Born charges had missed their sum rule), 2 runs (97 to 100 atoms): 1,471 to 1,617 s each on 16 vCPUs (AMD EPYC, Intel Xeon)."]}